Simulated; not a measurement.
{"formula": "MnTiTeO6", "space_group": "P-31c", "property": "magnetocrystalline anisotropy and orbital moments", "method": {"name": "r²SCAN with spin–orbit coupling, in the projected form, by second variation, without the spins' canting", "program": "dft", "known_error": "On insulators with first-row d³ or high-spin d⁵ ions in our tests, it missed the measured anisotropy by up to 0.35 meV per magnetic atom. On eight of those in the DFT code, second variation missed by up to 0.13 meV, which was half of that crystal's measured value, and gave the wrong sign for one with a tiny anisotropy. r²SCAN has no unique form for spins that can tilt. On 60 random magnets with small cells, in the DFT code but with older PAW data and coarser k-meshes, the spin–orbit part in its multicollinear form, which we trust less, differed from the projected form's by a median of 21%, and had the other sign for 6."}, "notes": ["These values belong to the calculated collinear order, which may well not be the real one, and another order would have others.", "In the calculated order, spins are opposed in all of the Mn–Mn pairs at 4.63 Å and in none at 5.12 Å. The real crystal's pattern can be another.", "Spin–orbit coupling is added to the collinear state by second variation. In r²SCAN the spin moments within atomic spheres are Mn ±4.31 μB. This calculation leaves out the U, so its moments and gap differ from the ground state's. Without spin–orbit coupling, and on a rough k-mesh, the gap is about 1.5 eV.", "The anisotropy is for 0 K, and includes the dipolar energy.", "The remaining notes are on the crystal's structure and ground state.", "In our tests on oxides of divalent Mn or Ni, the gap in r²SCAN with a U was mostly too narrow, by up to 1.8 eV.", "r²SCAN+U can choose the wrong magnetic order, or give one to a crystal that really has none."], "caution": "Some of these results are doubtful; see the notes after them.", "structure": {"cell": {"a": 5.12, "c": 9.267}, "sites": [["Mn", "2b", 0, 0, 0], ["Ti", "2c", "1/3", "2/3", 0.25], ["Te", "2d", "2/3", "1/3", 0.25], ["O", "12i", 0.0064, 0.3643, 0.6366]], "relaxed_in": "r²SCAN+U (U = 1.7 eV on Mn and 1.4 eV on Ti)", "starting_structure": "a calculated one from the Alexandria database"}, "values": {"anisotropy_constant_MJ_per_m3": -0.15, "anisotropy_energy_meV_per_magnetic_atom": -0.098, "easy_plane_at_right_angles_to": "c", "direction_is_clear_of_the_known_error": false}, "ground_state": {"method": "r²SCAN+U", "program": "dft", "energy_above_hull_meV_per_atom": 30, "magnetic_order": "antiferromagnetic"}, "notes_on_the_results": {"notes": ["The spins come out lying in the plane at right angles to c. Along c they cost 0.098 meV per magnetic atom more, so K = −0.149 MJ/m³. In our tests on insulators semilocal functionals have missed by as much as this K, so which direction is easiest is in some doubt.", "In meV per magnetic atom, the energy along [1 −1 0] less that along c is made of −0.014 from spin–orbit coupling in second variation and −0.084 from the dipolar fields between the atoms (without a sample's shape). Half the change in each element's spin–orbit energy is Mn −0.009, Ti +0.000, Te −0.003, O −0.001. That splits what two elements cause together equally between them, and would add up to the first part if second order were exact.", "Orbital moments projected on orthogonalised (Löwdin) atomic orbitals are all under 0.002 μB.", "The dipolar part is summed over the spin density of the run without spin–orbit coupling. It leaves out each atom's field on itself, taking an atom to be all the points that lie nearest to it. With touching spheres as the atoms, it would be −0.083 meV per magnetic atom, in place of −0.084.", "In its projected form, r²SCAN sees the spin density only along the direction that is being tested, so a tilt of the spins away from that direction has no exchange field. Symmetry lets the spins cant when they lie along some of these directions. The projected form leaves out the energy of that canting, which can exceed the whole anisotropy, and reverse its sign. Second variation in the multicollinear form, which includes canting but can also give an ion a false anisotropy, above all one of spin ½, would make the whole energy along [1 −1 0] less that along c −0.102 meV per magnetic atom, in place of −0.098.", "The finest k-mesh has 384 points, with a smearing of 0.05 eV. The directions are compared by their free energies at that smearing. The PAW data and the cutoff, of 594 eV, are the defaults of the DFT code."]}, "run_times": {"this_property": ["r²SCAN single point (18 atoms, 48 k-points, spin-polarised): 16 s on 4 vCPUs (Intel Xeon).", "NumPy and SciPy, dipolar sum over the spin density: 17 s on 4 vCPUs (Intel Xeon).", "r²SCAN single point with force-theorem magnetic anisotropy, continued from the converged state, 2 runs (18 atoms, 48 k-points, 384-point k-mesh for the non-self-consistent bands, spin-polarised): 2.0 to 2.8 min each on 4 vCPUs (Intel Xeon).", "Together these used 21 vCPU-minutes."]}}